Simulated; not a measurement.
{"what": "Modifying a surface, as before an etch: added HF, on a rearranged form of amorphous HfO₂ with F", "coverage": "4 HF molecules in the cell, which is 3.3 per nm²", "series": "The coverage changes, through 1, 2, 4, 6 and 8 in the cell.", "method": "Plane-wave PAW DFT in our DFT code, with a smooth cutoff centred on 570 eV, a Γ-centred 2×2 mesh, a dipole correction, and Gaussian smearing of 0.02 eV, extrapolated to zero. Slabs and gases were relaxed in r²SCAN+rVV10. RPBE, rev-vdW-DF2 and HSE06 are single points on the r²SCAN+rVV10 structures and lattice, and of those only rev-vdW-DF2 has dispersion. The cell keeps the untreated lattice, so a modified layer can be strained. Energies have no zero-point, thermal or spin–orbit terms, and none is a barrier. Each slab's energy had a search for lower electronic states, spin-polarised ones included (a lighter one in HSE06). Each gas is the lowest of a few shapes, in each functional's own lowest spin, which needn't be the measured ground state.", "starting_surface": "Hf₂₈F₈H₆O₅₅, over 119.5 Å². The slab was cut from a glass that the learned potential PET-MAD-S 1.6 quenched from the melt, and that r²SCAN+rVV10 relaxed to zero stress. Its lower part is held, and carries three split water molecules. That potential placed the water, and annealed the slab, and r²SCAN+rVV10 then chose among several forms. The top's F atoms took the places of the hydroxyls from four split water molecules. This is one patch of 1.2 nm² of one glass, whose sites differ from each other and from other patches'. All that, and any count in its name, describes the surface as it was first made. A further search with nothing added, on learned potentials and then in DFT, found a rearranged form, which is the start here. Its energy against the first, in eV a cell, is -0.29 in r²SCAN+rVV10, -0.28 in RPBE and -0.23 in rev-vdW-DF2. Back bonds broken: 5 Hf–F and 4 Hf–O. New ones: 3 Hf–O and 4 Hf–F. A real surface needn't have this form.", "search": "Basin hopping with short anneals, on the learned potentials PET-MAD-XS and PET-MAD-S (1.6), which have no spin, tried 7,549 structures, with the added atoms on the surface, in its bonds and beneath it. From the lowest, 200 more were tried on another learned potential. The lowest from a search that began on the surface as it was first made was a start and a candidate too. The lowest structures at a neighbouring coverage (after a further search) were also tried here, first on a learned potential. The surface's own atoms could move, but none was added or lost. A structure didn't count if a molecule had come off (but for a hydride that hydrogen bonds hold), if two like added atoms had bonded, if one lay among the held atoms, or if it stood over 6 Å above the starting top. DFT calculated 20 of them and relaxed 14, with PET-MAD-S choosing the optimiser's steps. The lowest in this cell needn't be the real surface's form, nor one that it can reach.", "known_errors": "This surface's values haven't been checked against measurements. On elemental metals, r²SCAN+rVV10 overbound 14 measured adatoms by a mean 12% of their bonds (0.41 eV), and RPBE erred by 5%. Against nine measured enthalpies of reactions among main-group gases, the bare electronic energies were off by a mean 2% (0.16 eV) in r²SCAN+rVV10, 8% in RPBE, 5% in rev-vdW-DF2 and 2% in HSE06. Against four of tungsten's fluorides, which also lack spin–orbit coupling, r²SCAN+rVV10 overbound by a mean 7% (0.9 eV). Removal energies haven't been checked against measurements, and aren't etch rates. They can jump by several eV between coverages, with how well the hole heals. Of about 1,600 whose remaining atoms another calculation also reached, a fifth were over 10% lower with the rest in its lowest known form. RPBE's removal energies can be far below the others'. In one test each on Si, TiN and HfO₂, relaxing the slabs in RPBE at its own volume raised them by 1, 5 and 19% (up to 0.65 eV), which closed under a fifth of that difference. A second search, twice as hard and from another seed, ended over 0.05 eV a cell above or below the first in 3 of 78 plain overlayers, and in 33 of 76 rebuilt layers. Those 33 differed by a median 3% of the mean reaction energy (0.04 eV), and four by over 10%. On the same structures and one k-point, VASP differed from our DFT code by a mean 0.7% in both 173 reaction energies (0.01 eV) and 100 removal energies (0.03 eV). Lower structures can still have been missed. A rebuilt layer's shift of levels depends on the structure that its search ended in, which all the methods share. In 76 such layers a second search moved it by a mean 22% (0.24 eV) in r²SCAN+rVV10, and by up to 2 eV, with a change of sign. It moved 78 plain overlayers' shifts by a mean 4%, and seven of those by 0.05 to 0.5 eV.", "lowest_structure_in_r²SCAN+rVV10": "Back bonds broken in the cell: 9 (4 of them to the starting surface's bridging OH, NHₓ or F). Added atoms that lie beneath a neighbour, other than H on N, O or a halogen: 2. Atoms other than H, N, O, S and halogens that lie over 1.2 Å from the starting places that they best match: 1 Hf (up to 1.5 Å). Still whole: 0 of the 4 HF. New bonds among the surface's own atoms: 3 Hf–O and 1 Hf–F. These changes count from the rearranged start. Of the back bonds of the surface as it was first made it breaks fewer (3), so some may only undo that rearrangement. Formed, and still on the surface: 1 H₂O (1 bonded to an atom of the surface).", "reaction_energies_eV (negative is downhill)": [{"reaction": "HF(g) → HF(surface, split or whole)", "mean_from_the_starting_surface": {"r²SCAN+rVV10": -1.42, "RPBE": -0.88, "rev-vdW-DF2": -1.24, "HSE06": -1.15}, "methods_on_its_sign": "they agree", "mean_from_2_to_4_in_the_cell": {"r²SCAN+rVV10": -1.43, "RPBE": -0.98, "rev-vdW-DF2": -1.27, "HSE06": -1.23}}], "taking_off_an_atom": {"about": "The energy to take one atom of the surface into the gas, alone or with ligands from within 5 Å. PET-MAD-S ranked up to 12 unlike atoms that have enough within that reach, mostly with only their own and the nearest others, and DFT relaxed what the easiest of those left behind. That had no further search, so each value is an upper bound on its reaction's energy in this cell. A lone atom was taken from a modified site. Bonds and moves are net changes, since a like atom can drop into the hole. Only these products were tried.", "from_this_surface": [{"leaves_as": "HfF₄(g)", "its_unpaired_electrons_in_r²SCAN+rVV10": 0, "energy_eV": {"r²SCAN+rVV10": 4.23, "RPBE": 2.05, "rev-vdW-DF2": 3.49, "HSE06": 3.28}, "methods_on_the_sign": "they agree", "bonds_cut": {"Hf–O": 1, "Hf–F": 5}, "net_bonds_gained_by_the_rest": {"Hf–O": -1, "Hf–F": 2}, "its_ligands": "It had 4 of its 4 ligands, but by the net change it left 1 of those behind, and took 1 from other atoms.", "atoms_tried": 7, "largest_move_of_the_rest_Å": 5.64}, {"leaves_as": "H₂O(g)", "its_unpaired_electrons_in_r²SCAN+rVV10": 0, "energy_eV": {"r²SCAN+rVV10": 1.52, "RPBE": 0.84, "rev-vdW-DF2": 1.34, "HSE06": 1.26}, "methods_on_the_sign": "they agree", "bonds_cut": {"Hf–O": 1}, "net_bonds_gained_by_the_rest": {"Hf–F": 1}, "its_ligands": "It had 2 of its 2 ligands already.", "atoms_tried": 3, "largest_move_of_the_rest_Å": 0.66}]}, "the_modified_layer": {"about": "All in r²SCAN+rVV10, as means over each group. For the surface's own atoms, two numbers are the values before and after the modification. Bonds are judged by distance. A back bond joins two of the starting surface's atoms, other than H and terminal groups, and counts as broken once it's 25% longer or another atom has gone into it. ICOHP (more negative for a stronger covalent bond, and not a bond energy) and the bond order ICOBI come from our DFT code's own, still provisional projection, and compare only between bonds of the same elements. Bader's charges are left out where their basins are in doubt. Löwdin's depend on the projection, and show only trends. The starting surface already has atoms like the added ones, so which count as added, here and in the structure, goes only by matching their places, and differs from the net change. That also counts any contact that has only slipped across our limit for a bond, with hardly a move.", "added_atoms": [{"atoms": "2 F, bonded to 2 Hf, with at least one of those over 0.6 Å above it", "height_over_those_Å": -0.5, "Bader_charge_e": -0.77, "Löwdin_charge_e": -0.47, "F–Hf": {"length_Å": 2.159, "range_Å": [2.06, 2.22], "ICOHP_eV": -3.57, "ICOBI": 0.36}}, {"atoms": "1 F, bonded to 1 Hf", "height_over_those_Å": 1.67, "Bader_charge_e": -0.73, "Löwdin_charge_e": -0.47, "F–Hf": {"length_Å": 1.929, "ICOHP_eV": -6.85, "ICOBI": 0.79}}, {"atoms": "1 F, bonded to 2 Hf", "height_over_those_Å": 1.01, "Bader_charge_e": -0.77, "Löwdin_charge_e": -0.48, "F–Hf": {"length_Å": 2.154, "range_Å": [2.09, 2.22], "ICOHP_eV": -3.73, "ICOBI": 0.38}}, {"atoms": "4 H, bonded to 1 O", "height_over_those_Å": 0.42, "Bader_charge_e": 0.65, "Löwdin_charge_e": 0.43, "H–O": {"length_Å": 0.978, "ICOHP_eV": -9.07, "ICOBI": 0.73}}], "net_change_in_the_count_of_F_atoms, by_their_bonds_to_atoms_other_than_H": {"F with 1": 3, "F with 2": 1}, "lowest_and_highest_added_atom_over_the_starting_top_Å": [-4.47, -0.08], "mean_distance_to_the_nearest_like_added_atom_Å": {"H": 3.47, "F": 3.01}, "the_surface's_atoms": [{"atoms": "1 Hf, bonded to 1 F of the added atoms", "rise_Å": 0.27, "Bader_charge_e": [2.7, 2.79], "change_of_Löwdin_charge_e": 0.07, "back_bonds_an_atom": {"before": 6.0, "kept": 5.0, "broken": 1.0}, "kept_back_bonds": {"to": "F, O", "length_Å": [2.077, 2.123], "ICOHP_eV": [-4.92, -4.41], "ICOBI": [0.598, 0.517]}}, {"atoms": "2 Hf, bonded to 3 F of the added atoms", "rise_Å": 0.39, "Bader_charge_e": [2.74, 2.82], "change_of_Löwdin_charge_e": 0.07, "back_bonds_an_atom": {"before": 5.0, "kept": 3.0, "broken": 2.0, "new": {"O": 0.5}}, "kept_back_bonds": {"to": "F, O", "length_Å": [2.054, 2.098], "ICOHP_eV": [-5.22, -4.8], "ICOBI": [0.63, 0.571]}}, {"atoms": "2 O, bonded to 1 H of the added atoms", "rise_Å": 0.3, "Bader_charge_e": [-1.36, -1.33], "change_of_Löwdin_charge_e": 0.04, "back_bonds_an_atom": {"before": 3.5, "kept": 2.0, "broken": 1.5, "new": {"Hf": 1.0}}, "kept_back_bonds": {"to": "Hf", "length_Å": [2.184, 2.195], "ICOHP_eV": [-4.22, -3.68], "ICOBI": [0.523, 0.411]}}, {"atoms": "1 lifted O, bonded to 2 H of the added atoms", "rise_Å": 2.22, "Bader_charge_e": [-1.28, -1.23], "change_of_Löwdin_charge_e": 0.04, "back_bonds_an_atom": {"before": 2.0, "kept": 1.0, "broken": 1.0}, "kept_back_bonds": {"to": "Hf", "length_Å": [1.955, 2.198], "ICOHP_eV": [-7.12, -3.79], "ICOBI": [0.934, 0.442]}}], "broken_back_bonds_in_the_cell": 9}, "levels_eV": {"about": "The edges are the highest filled and lowest empty levels on the mesh, from the vacuum over the top face. The whole slab's are often states of its untreated back, so the upper half's take only levels with a third or more of their weight above about the starting slab's middle, and can jump by 1 eV or more as a level crosses that share. They are a thin slab's, which may be surface states, and aren't the bulk's ionisation energy or electron affinity.", "edges": {"r²SCAN+rVV10": {"before": {"whole_slab": [-7.67, -3.36], "upper_half": [-7.68, -3.21]}, "after": {"whole_slab": [-7.35, -2.94], "upper_half": [-7.94, -2.84]}}, "HSE06": {"before": {"whole_slab": [-8.42, -2.99], "upper_half": [-9.11, -2.83]}, "after": {"whole_slab": [-8.11, -2.58], "upper_half": [-8.73, -2.44]}}}, "rise_of_the_vacuum_level_over_the_held_atoms'_potential": {"r²SCAN+rVV10": -0.44, "RPBE": -0.42, "rev-vdW-DF2": -0.44, "HSE06": -0.43}}, "other_structures": {"others_that_r²SCAN+rVV10_relaxed_to_within_0.01_to_0.2_eV_a_cell": 6, "some_with_other_sites_or_bonds (which needn't be the next lowest)": [{"r²SCAN+rVV10_energy_above_this_one_eV_a_cell": 0.16, "added_atoms": "4 H bonded to 1 O; 3 F bonded to 1 Hf; 1 F bonded to 2 Hf, with at least one of those over 0.6 Å above it. Broken bonds of the surface's own: 11. New ones: 6."}]}, "structure": {"about": "Relaxed in r²SCAN+rVV10, in Cartesian Å, and without its 39 deepest atoms.", "cell": [[11.045, 0.0, 0.0], [-0.301, 10.819, 0.0], [0.0, 0.0, 32.0]], "added": ["H 6.87 4.72 14.88", "H 5.71 3.77 14.38", "F 7.23 6.63 13.44", "F 8.39 1.17 13.08", "H 0.95 8.92 12.92", "F 6.00 5.12 11.96", "F 5.56 7.52 11.92", "H 5.60 4.72 10.49"], "others": ["F 5.01 7.35 15.07", "O 5.93 4.69 14.70", "F 5.42 2.37 13.69", "F 3.69 4.92 13.51", "Hf 5.03 6.30 13.50", "F 3.16 7.32 13.01", "F 2.86 2.47 12.86", "F 3.04 10.70 12.54", "F 5.78 10.78 12.42", "Hf 4.70 1.60 12.03", "O 0.93 8.63 12.00", "O 1.06 5.00 11.80", "O 9.54 6.79 11.65", "Hf 7.85 0.37 11.41", "Hf 2.03 6.82 11.38", "Hf 7.50 6.60 11.37", "O 9.55 10.48 11.28", "Hf 1.93 3.17 11.16", "O 6.45 2.05 11.03", "O 1.54 1.16 10.99", "O 7.93 8.60 10.91", "F 3.50 5.60 10.87", "O 8.36 4.72 10.76", "Hf 10.04 8.57 10.70", "O 3.86 2.96 10.66", "Hf 10.36 5.12 10.64", "Hf 2.32 10.18 10.62", "O 4.38 0.33 10.43", "O -0.05 3.12 10.31", "O 8.83 1.76 10.23", "O 2.95 8.18 10.23", "O 0.45 6.90 9.99", "Hf 10.73 1.02 9.98", "O 0.44 9.85 9.73", "Hf 7.51 3.13 9.62", "O 6.71 10.44 9.62", "O 5.78 4.39 9.58", "O 6.78 6.83 9.46", "O 2.02 4.04 9.20", "Hf 7.33 8.70 8.81", "O 9.39 8.09 8.79", "Hf 3.95 3.92 8.76", "O 10.33 5.06 8.66", "Hf 5.29 0.32 8.66", "O 2.77 10.19 8.52", "O 0.99 1.51 8.35", "O 4.16 6.14 8.32", "O 9.99 0.17 8.23", "O 6.85 1.81 8.20", "Hf 3.39 7.98 8.18", "O 5.19 9.05 8.17", "O 4.28 2.08 8.06", "O 7.73 4.50 7.96", "Hf 0.52 3.44 7.92", "Hf -0.15 6.86 7.83", "Hf 0.73 10.25 7.70", "Hf 6.21 5.76 7.69", "O 1.47 8.17 7.66"]}, "run_times": ["r²SCAN+rVV10 relaxation of the starting surface in our DFT code, with other functionals' single points, 2 runs (97 atoms): 1,041 to 1,317 s each on 16 vCPUs (AMD EPYC, Intel Xeon 6975P-C).", "r²SCAN+rVV10 relaxations of a gas in our DFT code, with other functionals' single points, 3 runs (2 to 5 atoms): 202 to 1,851 s each on 8 vCPUs (AMD EPYC).", "relaxations with the treatment undone, on the learned potential PET-MAD-S (1.6): 47 s on 16 vCPUs (AMD EPYC).", "HSE06 single points in our DFT code, from r²SCAN+rVV10's states, 2 runs (97 to 105 atoms): 3,167 to 10,857 s each on 32 vCPUs (Intel Xeon).", "basin hopping on the learned potentials PET-MAD-XS and PET-MAD-S (1.6), 4 runs (105 atoms): 1,521 to 2,966 s each on 16 vCPUs (AMD EPYC).", "random changes to structures, with no calculation: 9 s on 4 vCPUs (AMD EPYC).", "relaxations with a learned potential, and not DFT, 3 runs (105 atoms): 2 to 33 s each on one shared H100.", "r²SCAN+rVV10 relaxations of a coverage's candidates in our DFT code, with other functionals' single points (105 atoms): 6,140 s on 16 vCPUs (AMD EPYC 9755).", "r²SCAN+rVV10 relaxations of the surfaces that products leave behind, in our DFT code, with other functionals' single points (102 atoms): 2,179 s on 16 vCPUs (AMD EPYC)."]}